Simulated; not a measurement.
{"formula": "LiBaB3S6", "space_group": "Cc", "property": "dielectric response", "method": {"name": "r²SCAN perturbation theory, at 0 K", "program": "dft", "known_error": "In our tests against measurements, in r²SCAN, electronic permittivities of main-group and closed-shell compounds were typically 4% too high (65 crystals), and static ones under 20 were 4% off (85, mostly measured at room temperature)."}, "notes": ["The indices and the reflectance, at normal incidence, hold well below the gap and above the vibrations, and the polarisability is by Clausius and Mossotti's relation. A single permittivity is a mean over directions, and the single index and the reflectance follow from the mean electronic permittivity. The principal indices are listed lowest first, and the birefringence is their spread.", "Tensors have x along a and y in the plane of a and b, and a Born tensor is that of the atom at its site's listed position, with a row for each direction of the field. An element's sites are numbered in the structure's order.", "The listed frequencies are harmonic, at Γ and transverse, with each degenerate set given once. Stability away from Γ wasn't calculated.", "The static permittivity is for a cell that keeps its shape, so it leaves out any part from a piezoelectric strain.", "The remaining notes are on the crystal's structure and ground state.", "The gap in r²SCAN is typically 20 to 30% too narrow, by our tests."], "caution": "Some of these results are doubtful; see the notes after them.", "values": {"static_permittivity": 6.71, "electronic_permittivity": 3.98, "ionic_permittivity": 2.74, "refractive_index": 1.99, "principal_refractive_indices": [1.744, 2.103, 2.113], "birefringence": 0.369, "reflectance_below_the_gap": 0.11, "electronic_polarisability_Å3_per_formula_unit": 29.5, "static_permittivity_tensor": [[7.34, 0, 0.61], [0, 7.42, 0], [0.61, 0, 5.38]], "electronic_permittivity_tensor": [[4.38, 0, 0.35], [0, 4.42, 0], [0.35, 0, 3.13]], "born_charges_e": [{"site": "Li", "mean": 1.17, "tensor": [[1.19, -0.28, 0.18], [0.21, 1.26, 0.04], [0.01, 0, 1.05]]}, {"site": "Ba", "mean": 2.63, "tensor": [[2.63, -0.29, 0.1], [0.2, 2.6, -0.44], [0.05, 0.07, 2.66]]}, {"site": "B1", "mean": 1.49, "tensor": [[2.23, 0.22, 0.33], [0.53, 2.01, -0.11], [0.39, -0.31, 0.22]]}, {"site": "B2", "mean": 1.41, "tensor": [[1.64, -0.16, 0.47], [-0.06, 2.31, -0.67], [0.46, -0.56, 0.28]]}, {"site": "B3", "mean": 1.5, "tensor": [[2.33, -0.34, 0.56], [-0.21, 1.93, -0.07], [0.64, -0.3, 0.23]]}, {"site": "S1", "mean": -1.7, "tensor": [[-2.17, 0.56, -0.47], [0.48, -1.71, 0.34], [-0.44, 0.37, -1.23]]}, {"site": "S2", "mean": -1.6, "tensor": [[-2.17, 0.48, -0.26], [0.51, -1.61, 0.13], [-0.15, 0.03, -1.03]]}, {"site": "S3", "mean": -1.1, "tensor": [[-1.1, -0.38, -0.1], [-0.51, -1.73, 0.19], [-0.09, 0.19, -0.47]]}, {"site": "S4", "mean": -1.09, "tensor": [[-2.03, 0.03, -0.36], [0.13, -0.94, -0.04], [-0.41, -0.13, -0.3]]}, {"site": "S5", "mean": -1.63, "tensor": [[-1.42, 0.04, -0.19], [0.03, -2.35, -0.21], [-0.16, -0.15, -1.12]]}, {"site": "S6", "mean": -1.07, "tensor": [[-1.14, 0.52, -0.27], [0.47, -1.77, 0.33], [-0.29, 0.37, -0.29]]}], "infrared_active_frequencies_cm-1": [35, 47, 49, 50, 68, 73, 74, 81, 83, 87, 93, 94, 110, 110, 114, 120, 130, 135, 141, 145, 153, 200, 201, 206, 207, 224, 236, 244, 245, 247, 248, 292, 295, 315, 317, 322, 322, 347, 349, 399, 405, 422, 423, 429, 433, 447, 448, 480, 481, 482, 483, 806, 806, 872, 873, 883, 886, 911, 914, 924, 929, 938, 945], "permittivity_that_each_adds": [0.01, 0.04, 0.02, 0.05, 0.0, 0.09, 0.03, 0.07, 0.28, 0.03, 0.46, 0.07, 0.15, 0.08, 0.02, 0.03, 0.01, 0.0, 0.03, 0.23, 0.02, 0.0, 0.01, 0.03, 0.0, 0.15, 0.08, 0.01, 0.03, 0.01, 0.06, 0.0, 0.01, 0.03, 0.1, 0.0, 0.03, 0.08, 0.09, 0.01, 0.0, 0.0, 0.0, 0.0, 0.0, 0.0, 0.0, 0.0, 0.0, 0.0, 0.0, 0.0, 0.0, 0.06, 0.08, 0.03, 0.08, 0.0, 0.04, 0.0, 0.01, 0.0, 0.01], "other_optical_frequencies_cm-1": [], "highest_polar_longitudinal_frequency_cm-1": 957}, "structure": {"cell": {"a": 15.182, "b": 8.879, "c": 8.284, "beta": 117.45}, "sites": [["Li", "4a", 0, 0.1007, 0], ["Ba", "4a", 0.1577, 0.379, 0.4544], ["B", "4a", 0.1973, 0.042, 0.8814], ["B", "4a", 0.3281, 0.315, 0.9048], ["B", "4a", 0.417, 0.0003, 0.98], ["S", "4a", 0.0209, 0.3819, 0.0247], ["S", "4a", 0.0822, 0.0375, 0.3443], ["S", "4a", 0.2061, 0.2466, 0.8654], ["S", "4a", 0.2982, 0.0888, 0.4245], ["S", "4a", 0.3279, 0.4921, 0.3475], ["S", "4a", 0.4404, 0.202, 0.9879]], "relaxed_in": "r²SCAN", "starting_structure": "a measured one from the Crystallography Open Database"}, "ground_state": {"method": "r²SCAN", "program": "dft", "energy_above_hull_meV_per_atom": 0, "magnetic_order": "none"}, "notes_on_the_results": {"notes": ["The k-mesh may be coarse for the vibrations. It wasn't refined further, since a small error in their forces would change the static permittivity by under 4%.", "Of the 2.74 that the ions add to the mean permittivity, 0.46 comes from the vibration at 93 cm⁻¹ (kinetic energy 48% Ba and 44% S), 0.28 from that at 83 cm⁻¹ (61% S and 32% Ba) and 0.23 from that at 145 cm⁻¹ (80% S and 17% Ba). The polar vibrations' mean frequency, weighted by what each adds and taken over inverse squares, is 115 cm⁻¹. That leaves out those under 50 cm⁻¹, which together add only 0.07.", "The lowest optical vibration's kinetic energy is 49% Ba and 44% S, and the highest one's 87% B and 13% S."]}, "run_times": {"this_property": ["r²SCAN DFPT Γ-point phonons, permittivity and Born charges with their ground state (22 atoms, 24 k-points, further k-points of its own for the field's response): 62 s on 16 vCPUs (AMD EPYC)."]}}